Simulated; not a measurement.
{"formula": "Sc2TeS2", "space_group": "Immm", "property": "point defect", "of": {"defect": "interstitial H"}, "method": {"name": "HSE06 supercell at one k-point, with the atoms held where r²SCAN+rVV10 left them after a search in PBEsol, and corrected for its size", "program": "VASP 6.6.1, with our DFT code for the band gap and the permittivities, our DFT code for the step to the valence-band top, and pydefect 0.10.1 for the correction", "known_error": "Hydrogen's levels were 0.09 eV from measured ones on average in eight semiconductors. Any check of this hybrid's levels against measurement, here or in the notes, used r²SCAN's step from the supercell's highest filled level to the valence-band top. None was repeated with the hybrid's own step, which is used here. That step is calculated in our DFT code, and is taken to be the same in VASP."}, "notes": ["Charges from +1 to −1 were calculated, in a supercell of 50 atoms whose images lie 10.9 Å apart. There, at one mean-value k-point, away from Γ, VASP relaxed ten defect structures with PBEsol, and then, with r²SCAN+rVV10, the best at each charge that the defect held. A relaxation stops, often at its first step in the second functional, once it is predicted to gain under 4 meV more in the first or 8 meV in the second, and that gain is counted. One that runs out of steps may have up to 50 meV left. The size correction (after Kumagai and Oba) uses a static permittivity of 17 to 24 by axis.", "Only its likeliest places were calculated, so a lower one may have been missed. Only the nearest neighbours are listed, so longer bonds may be left out.", "The remaining notes are on the crystal's structure and ground state.", "Without spin–orbit coupling, a narrow gap in r²SCAN+rVV10 of a compound of Sb, Te, Hg or Tl can be too wide as well as too narrow."], "structure": {"cell": {"a": 3.9, "b": 5.079, "c": 12.531}, "sites": [["Sc", "4i", 0, 0, 0.1707], ["Te", "2b", 0, 0.5, 0.5], ["S", "4j", 0.5, 0, 0.3044]], "relaxed_in": "r²SCAN+rVV10", "starting_structure": "a calculated one, made by putting other elements into a structure from the Materials Project or the Crystallography Open Database and relaxing it with the learned potential PET-OMat"}, "values": {"host_band_gap_eV": 1.53, "stable_charges": [1, -1], "transition_levels": [{"charges": "+1/-1", "above_valence_band_eV": 1.3, "below_conduction_band_eV": 0.23}]}, "ground_state": {"method": "r²SCAN+rVV10", "program": "our DFT code", "energy_above_hull_meV_per_atom": 25, "magnetic_order": "none"}, "notes_on_the_results": {"notes": ["VASP then ran HSE06 on two of the defect's structures and on the perfect cell, with the atoms held. Those are the states that were stable in r²SCAN or might become so, and the hybrid hasn't tested any other charge. The valence-band top is the perfect cell's highest level, moved by HSE06's own step from its k-point to the true top, and the gap of 1.5 eV is HSE06's by our DFT code. These values leave out spin–orbit coupling, which narrows the ground state's gap by 0.08 eV. The step from the perfect cell's highest filled level to the valence-band top is 0.49 eV, by two HSE06 runs in our DFT code on r²SCAN+rVV10's structures: the perfect supercell at its one k-point, and the crystal's own cell on a k-mesh. Having only one k-point shifts that level, usually downwards through the exact exchange, and counting the step from it cancels that error.", "As the Fermi level rises through the gap, the defect's charge goes from +1 to −1. (+1/−1) lies 1.30 eV above the valence-band top and 0.23 eV below the conduction-band bottom. It takes more than one electron at once (negative U), and there the charge 0 lies 0.20 eV higher by a hydrogen-like estimate.", "Counting from the valence-band top, the study from r²SCAN+rVV10's energies, in the same gap, has (+1/−1) at 1.22 eV.", "At a charge of +1, it has 1 Te at 1.81 Å. At a charge of −1, it has 3 Sc at 2.03 to 2.16 Å and 1 S at 2.44 Å."]}, "run_times": {"this_property": ["Our DFT code, r²SCAN single point, 2 runs (5 atoms): 5 s (72 k-points) and 12 s (320 k-points) on 4 vCPUs (AMD EPYC).", "Our DFT code, r²SCAN single point with band energies, 3 runs (5 atoms, 72 k-points): from 7 s (bands at 12 k-points) to 46 s (bands at 109 k-points) on 4 vCPUs, summing to 61 s.", "Our DFT code, HSE06 single point with band energies (5 atoms, 144 k-points, bands at 6 k-points): 1.8 min on 16 vCPUs (Intel Xeon).", "Our DFT code, r²SCAN single point with band energies (5 atoms, 243 k-points, bands at 4 k-points): 4 s on 4 vCPUs (AMD EPYC 9R45).", "Our DFT code, r²SCAN DFPT Γ-point phonons, permittivity and Born charges with their ground state (5 atoms, 144 k-points, 576-point k-mesh for the density and further k-points of its own for the field's response): 1.9 min on 4 vCPUs (Intel Xeon Platinum 8375C).", "pydefect, finite-size charge corrections, 12 runs: 2 to 3 s each on 4 vCPUs, summing to 29 s.", "Our DFT code, HSE06 single point of the perfect supercell for the step to the valence-band top (50 atoms, 1 k-point): 30 s on 16 vCPUs (Intel Xeon).", "Our DFT code, HSE06 single point with band edges for the step to the valence-band top (5 atoms, 168 k-points): 23 s on 16 vCPUs (Intel Xeon).", "Its runs, timed or not, include those on the perfect crystal, and the semilocal search for the defect's structures."]}}